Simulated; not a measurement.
{"formula": "Zn2Mo3O8", "space_group": "P6_3mc", "property": "relaxed structure and ground state", "method": {"name": "rVV10", "program": "VASP 6.6.1", "in_general": "The crystal is relaxed with density functional theory in VASP, a plane-wave PAW code, using rVV10, a nonlocal van der Waals functional, with spin. DFT starts from a learned potential's guess (PET-MAD or PET-OMat) where that lies near the starting structure, and from the starting structure too where the guess goes far. A few collinear magnetic orders are tried wherever a moment survives, and the relaxation keeps the starting symmetry unless such an order lowers it. All this is at 0 K, for perfectly ordered crystals, without zero-point energy, spin–orbit coupling or a Hubbard U. VASP gives the energies, forces and stresses, and our own optimiser moves the atoms and the cell, with the stress corrected for the finite cutoff."}, "values": {"volume_Å3_per_atom": 11.45, "density_g_per_cm3": 6.1, "formation_energy_eV_per_atom": -1.966, "band_gap_eV": 1.6, "least_direct_gap_eV": 1.62, "magnetic_order": "none"}, "structure": {"cell": {"a": 5.855, "c": 10.026}, "sites": [["Zn", "2b", "1/3", "2/3", 0], ["Zn", "2b", "1/3", "2/3", 0.4302], ["Mo", "6c", 0.1457, 0.8543, 0.6981], ["O", "2a", 0, 0, 0.0558], ["O", "2b", "1/3", "2/3", 0.8037], ["O", "6c", 0.1658, 0.8342, 0.3157], ["O", "6c", 0.4881, 0.5119, 0.5837]], "relaxed_in": "rVV10", "starting_structure": "a measured one from the Crystallography Open Database", "before_relaxation": {"space_group": "P6_3mc", "cell": {"a": 5.784, "c": 9.9}, "sites": [["Zn", "2b", "1/3", "2/3", 0], ["Zn", "2b", "1/3", "2/3", 0.4353], ["Mo", "6c", 0.146, 0.854, 0.6986], ["O", "2a", 0, 0, 0.0567], ["O", "2b", "1/3", "2/3", 0.8034], ["O", "6c", 0.1672, 0.8328, 0.3152], ["O", "6c", 0.4884, 0.5116, 0.5823]]}}, "measured": ["Measured at an unlisted temperature: a = 5.784 Å and c = 9.900 Å (Abe et al., Journal of Solid State Chemistry, 2009; COD 1563740). The relaxed volume is 3.8% larger. In the measured cell, the relaxed fractional coordinates put every atom within 0.05 Å of its measured place."], "notes_on_the_results": {"notes": ["Relaxed Zn₂Mo₃O₈: space group P6_3mc, 26 atoms in the primitive cell, 11.45 Å³ per atom, 6.10 g/cm³", "Neighbours: Zn1 has 4 O (1 at 1.97 and 3 at 2.00 Å) [ZnO₄ tetrahedron, angles 104 to 115°]. Zn2 has 6 O (3 at 2.05 and 3 at 2.20 Å) [ZnO₆ octahedron, angles 76 to 96°]. Mo has 6 O at 1.98 to 2.18 Å and 2 Mo at 2.56 Å [MoO₆ octahedron, uneven bonds, angles 78 to 101°]. O1 has 3 Mo at 2.05 Å. O2 has 1 Zn at 1.97 Å and 3 Mo at 2.18 Å. O3 has 2 Mo at 1.98 Å and 1 Zn at 2.05 Å. O4 has 2 Zn at 2.00 and 2.20 Å and 2 Mo at 2.10 Å. The shortest Zn–Mo distance is 3.29 Å and Zn–Zn 3.45 Å.", "Formation energy: −1.966 eV per atom, from hcp Zn (space group P6_3/mmc), bcc Mo (space group Im-3m) and O₂ molecules.", "Magnetism: no moments survive from a start with parallel spins.", "Band gap (rVV10): 1.60 eV, indirect, from a point near k = (0.33, 0.19, 0) to M. At their nearest, the two edges' k-points lie 0.22 Å⁻¹ apart. The least direct gap is 1.62 eV, at a point near k = (0.43, 0, 0). Here k is in the reciprocal axes of the conventional cell."]}, "run_times": {"this_calculation": ["The learned potential PET-MAD, first guess at the structure, which DFT may not use (26 atoms): 13 s on 4 vCPUs (AMD EPYC).", "VASP, rVV10 single point, 2 runs (26 atoms): 1.9 min (75 k-points) and 2.4 min (32 k-points, spin-polarised, light settings) on 32 vCPUs (AMD EPYC).", "The learned potential PET-OMat, finite-difference Hessian to precondition DFT's relaxation (26 atoms): 13 s on 4 vCPUs (AMD EPYC).", "VASP, rVV10 relaxation (26 atoms, 32 k-points, 4 steps): 4.3 min on 32 vCPUs (AMD EPYC).", "VASP, rVV10 single point with band energies (26 atoms, 48 k-points, bands at 65 k-points): 7.3 min on 32 vCPUs (AMD EPYC).", "Together these used 8.5 vCPU-hours."]}}